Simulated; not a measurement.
{"formula": "Tl2Sn2Se3", "space_group": "C2/m", "property": "optical response and colour of a metal", "method": {"name": "r²SCAN+rVV10", "program": "dft", "known_error": "In our tests on 21 metals, its reflectance near 633 nm missed the measured one by 4 percentage points in the median, but by 19 to 28 in copper, TiN and AuAl₂, and in an earlier test by 38 in VN."}, "notes": ["The spectrum is that of independent particles, without local fields or spin–orbit coupling. The free electrons' damping isn't calculated, but taken as 0.1 eV. The transitions between bands are smeared by 0.1 eV, and their lifetimes, which would smooth peaks and dips, are left out.", "A reflectance is a flat surface's at normal incidence, and the colour is that of its mirror reflection in daylight. They and ε are means over polarisations. The film is free-standing and has that mean ε, and the sunlight is AM1.5G. The sphere is far smaller than the wavelength, and a value for a range is a mean over photon energy."], "caution": "Some of these results are doubtful; see the notes after them.", "values": {"unscreened_plasma_energy_of_free_electrons_eV": null, "polarisation_of_plasmon_and_onset": "none, as they are those of the mean ε", "lowest_plasmon_eV": null, "interband_onset_eV": 0.9, "reflectance_percent": {"450 nm": 55, "550 nm": 53, "633 nm": 49, "650 nm": 48}, "permittivity_at_633_nm": {"ε1": 23, "ε2": 16}, "interband_ε2": {"0.5 eV": 0.17, "0.75 eV": 0.58, "1 eV": 1.9, "1.25 eV": 4.9, "1.5 eV": 8.8, "2 eV": 17, "3 eV": 20, "5 eV": 6.0}, "colour_CIELAB": {"L*": 77, "a*": -2, "b*": -2, "C*": 3}, "sunlight_absorbed_by_an_opaque_piece_percent": 52, "daylight_through_a_10_nm_film_percent": 17, "width_of_hyperbolic_range_eV": 0.0, "absorption_of_a_small_sphere_in_water_um2_per_um3": {"400 to 700 nm": 7.7, "700 to 1350 nm": 1.1}, "mean_interband_ε2_from_800_to_2500_nm": 3.1}, "structure": {"cell": {"a": 14.085, "b": 4.236, "c": 6.827, "beta": 94.75}, "sites": [["Tl", "4i", 0.109, 0, 0.4093], ["Sn", "4i", 0.3708, 0, 0.1339], ["Se", "2a", 0, 0, 0], ["Se", "4i", 0.2729, 0, 0.7781]], "relaxed_in": "r²SCAN+rVV10", "starting_structure": "a calculated one from the Alexandria database"}, "ground_state": {"method": "r²SCAN+rVV10", "program": "dft", "energy_above_hull_meV_per_atom": 16, "magnetic_order": "none"}, "notes_on_the_results": {"notes": ["In this method it is a semimetal, whose few free carriers depend on how the Fermi level is smeared. Their plasma energy comes out about 0.1 eV, which is too rough to count as a value, and the plasmon gets none either.", "Up to 8 eV, the mean ε₂ of the transitions between bands has a local peak of 27 at 2.5 eV. It first reaches 1 at 0.90 eV.", "At 633 nm, depending on the polarisation, the reflectance runs from 45 to 52%, a contrast of 7 points.", "The absorption of a small sphere of it in water has no strong, clear peak between 0.5 and 5 eV, but rises to 98 μm² per μm³ by 5 eV. The sphere's plasmon needs ε₁ near −3.5 and a small ε₂.", "From 2.81 eV to 3.92 eV, ε₁ is negative for one polarisation and positive for another. But to count as hyperbolic it has to be larger in size than ε₂ in both, and no such range is 0.05 eV wide. Within that stretch it comes nearest at 3.34 eV, where ε is −7.1 + 20i at 27° from a and 6.1 + 17i at 32° from c.", "The remaining notes are on the crystal's structure and ground state.", "The ground state's bands, in r²SCAN+rVV10, touch or overlap only slightly, and that functional can close a real gap."]}, "run_times": {"this_property": ["r²SCAN+rVV10 single point with independent-particle optics (7 atoms, 162 k-points, 107 bands, k·p interpolation between the k-points): 2.1 min on 4 vCPUs (Intel Xeon)."]}}